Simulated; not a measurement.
{"formula": "YScPdZn", "space_group": "P4mm", "property": "Bader charges", "method": {"name": "r²SCAN, with Bader's analysis of the density", "program": "our DFT code", "known_error": "In our tests on over 100 crystals, our DFT code's and VASP's mean charges of an element differed by 0.01 e in the median, and by about 0.3 e at most, in perchlorates, where our DFT code's match a calculation with all the electrons."}, "notes": ["A Bader charge is not an oxidation state: in a salt it's usually smaller, and in an alloy it also counts how the atoms share the space.", "Our own script averages the atoms' charges, and gives any maximum of the density on a bond between two like atoms of a non-metal or metalloid to those atoms.", "Electrons between the atoms, as in an electride, count as an atom's unless the density has a maximum there."], "structure": {"cell": {"a": 3.424, "c": 6.834}, "sites": [["Y", "1a", 0, 0, 0], ["Sc", "1a", 0, 0, 0.4904], ["Pd", "1b", 0.5, 0.5, 0.2756], ["Zn", "1b", 0.5, 0.5, 0.7166]], "relaxed_in": "r²SCAN", "starting_structure": "a calculated one from the Alexandria database"}, "values": {"mean_charges_e": {"Y": 1.55, "Sc": 1.52, "Pd": -1.76, "Zn": -1.31}, "mean_basin_volumes_Å3": {"Y": 16.6, "Sc": 11.6, "Pd": 27.1, "Zn": 24.8}}, "ground_state": {"method": "r²SCAN", "program": "our DFT code", "energy_above_hull_meV_per_atom": 20, "magnetic_order": "none"}, "run_times": {"this_property": ["Our DFT code, r²SCAN single point with Bader charges (4 atoms, 2,700 k-points): 28 s on 4 vCPUs (AMD EPYC)."]}}